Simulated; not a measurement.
{"formula": "Mn2Ni3Al", "space_group": "P-3m1", "property": "orbital make-up of the electronic states", "method": {"name": "r²SCAN, with Löwdin's projections of the states", "program": "our DFT code", "known_error": "In our tests on 61 crystals, our DFT code and VASP agreed within 0.05 eV on a centre and 1 point on a share nine times in ten, but another choice of orbitals often changes a share by 10 to 60% of itself, and typically moves a centre by 0.1 eV, or by 0.3 for an early metal's d and 0.7 for a metal's p."}, "notes": ["Our DFT code projects the states on free atoms' orbitals, made orthogonal by Löwdin's method, and our own script averages over energy, so counts and shares are approximate.", "A shell's centre is the mean energy of the middle 80% of its filled states, over all its element's atoms, and its marks are the means around their 10% and 90% points. Its count includes its share of the bonds, so a formally empty shell has one too.", "Energies are from the Fermi level, and states are counted down to −12 eV, or −17 for Al 3p. A shell may have gaps between its marks, so its centre is a mean and needn't be a level. Weight in a distant band can pull a mark far out, and the centre too.", "Densities of states are of both spins, and are converged to about 5%, except beside narrow peaks and in dips. Those at the Fermi level are averaged over about 0.1 eV, so beside a steep edge they take in its tail.", "The rest of the states lies in shells that aren't named, such as most elements' outer s, or in no orbital, as between the atoms. Most metals' empty p shells aren't projected on, so their neighbours' counts and shares take in part of that weight.", "The remaining notes are on the crystal's structure and ground state.", "r²SCAN can give a metal moments that are too large, or that the real one lacks, and can choose the wrong order.", "r²SCAN's large moments on Mn made several metals' volumes over 5% too large in our tests."], "structure": {"cell": {"a": 4.09, "c": 10.042}, "sites": [["Mn", "1a", 0, 0, 0], ["Mn", "1b", 0, 0, 0.5], ["Mn", "2d", "1/3", "2/3", 0.1688], ["Ni", "2c", 0, 0, 0.2514], ["Ni", "2d", "1/3", "2/3", 0.4179], ["Ni", "2d", "1/3", "2/3", 0.9164], ["Al", "2d", "1/3", "2/3", 0.6657]], "relaxed_in": "r²SCAN", "starting_structure": "a calculated one from the Alexandria database"}, "values": {"filled_shells": {"Mn 3d": {"electrons_per_atom": 5.6, "centre_eV": -3.07, "lower_mark_eV": -5.0, "upper_mark_eV": -1.5}, "Ni 3d": {"electrons_per_atom": 8.8, "centre_eV": -2.71, "lower_mark_eV": -4.4, "upper_mark_eV": -1.6}, "Al 3p": {"electrons_per_atom": 2.8, "centre_eV": -4.05, "lower_mark_eV": -6.9, "upper_mark_eV": -1.1}}, "states_at_the_fermi_level_per_eV_per_atom": 0.72, "mean_states_per_eV_per_atom_in_ranges_from_the_fermi_level": {"−1.5 to 0 eV": 0.42, "−0.3 to 0 eV": 0.5, "0 to 0.3 eV": 0.62, "0 to 1.5 eV": 0.6}, "shares_at_the_fermi_level_percent": {"Ni 3d": 67, "Mn 3d": 10, "Al 3p": 9, "the rest": 13}, "states_at_the_fermi_level_per_eV_per_atom_of_its_element": {"Mn 3d": 0.22, "Ni 3d": 0.96, "Al 3p": 0.4}}, "ground_state": {"method": "r²SCAN", "program": "our DFT code", "energy_above_hull_meV_per_atom": 11, "magnetic_order": "ferromagnetic"}, "notes_on_the_results": {"notes": ["Within 1.5 eV of the Fermi level the density of states, per eV and atom and averaged over about 0.1 eV, is highest (1.12) at the lower end of that range. Within 1.5 eV of the Fermi level it is lowest (0.20) at −0.50 eV."]}, "run_times": {"this_property": ["Our DFT code, r²SCAN single point with density of states (12 atoms, 400 k-points, 2,527-point k-mesh for the density of states, spin-polarised): 54 s on 16 vCPUs (AMD EPYC)."]}}